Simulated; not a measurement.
{"formula": "Ba2TmCu3O7", "space_group": "Pmmm", "property": "surface energy and work function", "of": {"face": "(0 1 1)", "terminations": ["O, with O at 0.15 Å and TmCu at 0.58 Å beneath it as cut", "Ba, with Cu at 0.15 Å beneath it as cut"]}, "method": {"name": "r²SCAN on a slab", "program": "our DFT code", "known_error": "In our r²SCAN tests on four faces of Fe and Ni, work functions were 0.25 to 1.0 eV too low, and Fe's mean surface energy matched measurement; other magnets' are untested."}, "notes": ["The slab was started in the crystal's magnetic order, and no other was tried at the face.", "The surface stress is rough: in our test on one face of a metal, it went from 0.8 to 1.9 N/m with the mesh and the thickness.", "The moments are sizes, for each element's outermost atoms, however deep those lie. Each is within a sphere whose radius is about 0.4 of its atom's shortest bond, so a change in that bond at the face changes the value by that alone.", "The cut breaks 17.2 Ba–O (2.72 to 3.00 Å), 8.6 Cu–O (1.93 to 2.30 Å) and 4.3 Tm–O (2.37 Å) bonds per nm², for the two new faces together.", "The slab's two sides differ, so its energy and stress are their means, and any pair of numbers is in the order of the terminations.", "The slab is bare and stoichiometric. A learned potential (PET-OMat) chose its cut and starting positions, from which r²SCAN relaxed it, with its middle held. A reconstruction may have been missed, and no other thickness was tried.", "The remaining notes are on the crystal's structure and ground state.", "Tm is calculated as trivalent, with its 4f electrons held in the core, so their moment and levels are left out. Its PAW file is pslibrary's, regenerated with an added f projector that was set by agreement with VASP.", "Without a U, r²SCAN can turn an insulating oxide or halide with moments into a metal.", "r²SCAN can give a metal moments that are too large, or that the real one lacks, and can choose the wrong order."], "caution": "Some of these results are doubtful; see the notes after them.", "values": {"mean_surface_energy_J_per_m2": 1.25, "work_function_eV": [5.51, 2.85], "mean_tensile_surface_stress_averaged_over_directions_N_per_m": 2.3, "outer_atoms_move_out_from_slab_middle_A": [{"O": 0.07}, {"Ba": -0.19}], "moment_within_spheres_of_topmost_atoms_μB": [{"Cu": 0.45}, {"Cu": 0.23}], "their_moment_within_spheres_in_the_crystal_μB": [{"Cu": 0.0}, {"Cu": 0.42}]}, "structure": {"cell": {"a": 3.798, "b": 3.854, "c": 11.609}, "sites": [["Ba", "2q", 0, 0, 0.3169], ["Tm", "1a", 0, 0, 0], ["Cu", "1h", 0.5, 0.5, 0.5], ["Cu", "2t", 0.5, 0.5, 0.1425], ["O", "1d", 0.5, 0, 0.5], ["O", "2r", 0, 0.5, 0.1187], ["O", "2s", 0.5, 0, 0.1193], ["O", "2t", 0.5, 0.5, 0.3405]], "relaxed_in": "r²SCAN", "starting_structure": "a calculated one from the Materials Project", "slab": {"atoms": 78, "thickness_A": 11.0, "surface_cell": {"a": 7.6, "b": 12.23, "gamma": 90.0}}}, "ground_state": {"method": "r²SCAN", "program": "our DFT code", "energy_above_hull_meV_per_atom": 14, "magnetic_order_without_4f_moments": "antiferromagnetic"}, "notes_on_the_results": {"notes": ["Relaxing moves Cu atoms by up to 1.2 Å, so the values are of a face that has rearranged, and may no longer end as it was cut.", "Another cut of this face gives 1.14 J/m², as the mean of its two sides.", "Another cut of this face gives 1.15 J/m²."]}, "run_times": {"this_property": ["The learned potential PET-OMat, first guess at the structure, which DFT may not use (26 atoms): 10 s on 4 vCPUs (AMD EPYC).", "The learned potential PET-OMat, screening and relaxations of candidate slabs, 4 runs: from 46 s (at most 96 atoms, 1 face) to 9.1 min (at most 140 atoms, 6 faces) on 16 vCPUs, summing to 14 min.", "Our DFT code, r²SCAN relaxation in a fixed cell, 6 runs (spin-polarised, cell with vacuum): from 67 s (26 atoms, 49 k-points, 4 steps) to 15 min (78 atoms, 15 k-points, 13 steps) on 16 vCPUs (AMD EPYC), summing to 43 min.", "Our DFT code, r²SCAN single point, 8 runs (spin-polarised): from 76 s (26 atoms, 100 k-points, cell with vacuum) to 12 min (78 atoms, 40 k-points, cell with vacuum) on 16 vCPUs, summing to 46 min.", "Together these used 28 vCPU-hours.", "These runs were for 5 cuts of its faces together."]}}